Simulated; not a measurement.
{"formula": "Ca3MgFe2(CO3)6", "space_group": "P-1", "property": "magnetic ground state among collinear orders", "method": {"name": "r²SCAN+U (U = 2.5 eV on Fe)", "program": "dft", "known_error": "On oxides and halides with a U in our tests, it told rightly whether a magnet has a net moment or is an antiferromagnet in 158 of 184, missed measured ordered moments by 0.3 μB on average, and gave an order to 10 of 11 that really have none. Its competing phases and elements may have used one too. Put on one zero, their energies agreed within 0.13 meV per atom in nine of ten, but about one magnetic run in fifty ended in another state."}, "notes": ["The moments are spins alone, and a site's is that within a sphere whose radius is about 0.4 of its atom's shortest bond.", "In our tests on oxides, the gap in r²SCAN with a U missed measured ones by 0.5 eV on average, and was about as often too wide as too narrow.", "With a U, an order of the d orbitals can distort a crystal far more than it really does."], "caution": "Some of these results are doubtful; see the notes after them.", "structure": {"cell": {"a": 4.811, "b": 4.83, "c": 16.095, "alpha": 90.37, "beta": 90.38, "gamma": 119.43}, "sites": [["Ca", "1a", 0, 0, 0], ["Ca", "2i", 0.3283, 0.6633, 0.3364], ["Mg", "1b", 0, 0, 0.5], ["Fe", "2i", 0.3361, 0.6682, 0.832], ["C", "2i", 0.0057, 0.0015, 0.7542], ["C", "2i", 0.3341, 0.6657, 0.09], ["C", "2i", 0.3366, 0.6687, 0.575], ["O", "2i", 0.0298, 0.7467, 0.7545], ["O", "2i", 0.0571, 0.6423, 0.0884], ["O", "2i", 0.0923, 0.3882, 0.5762], ["O", "2i", 0.2592, 0.275, 0.7527], ["O", "2i", 0.2705, 0.0201, 0.2477], ["O", "2i", 0.2988, 0.9143, 0.5762], ["O", "2i", 0.3603, 0.412, 0.09], ["O", "2i", 0.3804, 0.2955, 0.4242], ["O", "2i", 0.4136, 0.0601, 0.9115]], "relaxed_in": "r²SCAN+U (U = 2.5 eV on Fe)", "starting_structure": "a calculated one from the Materials Project"}, "values": {"magnetic_order": "antiferromagnetic", "kind_of_order_is_decided_in_this_method": true, "net_moment_μB_per_formula_unit": 0.0, "site_moments_μB": {"Fe": [3.49, -3.49]}, "list_of_orders": [{"order": "the ground state's order (spins opposed in none of the Fe–Fe pairs at 4.81 Å, all at 4.83 Å, all at 6.06 Å, none at 6.07 Å and all at 11.02 Å)", "energy_meV_per_magnetic_atom": -1.8}, {"order": "spins opposed in none of the Fe–Fe pairs at 4.81 Å, all at 4.83 Å, all at 6.06 Å, none at 6.07 Å and none at 11.02 Å", "energy_meV_per_magnetic_atom": -1.8}, {"order": "spins opposed in none of the Fe–Fe pairs at 4.81 Å, all at 4.83 Å, none at 6.06 Å, all at 6.07 Å and none at 11.02 Å", "energy_meV_per_magnetic_atom": -1.8}, {"order": "spins opposed in none of the Fe–Fe pairs at 4.81 Å, all at 4.83 Å, none at 6.06 Å, all at 6.07 Å and all at 11.02 Å", "energy_meV_per_magnetic_atom": -1.8}, {"order": "spins opposed in all of the Fe–Fe pairs at 4.81 Å, all at 4.83 Å, none at 6.06 Å, all at 6.07 Å and all at 11.02 Å", "energy_meV_per_magnetic_atom": -1.1}, {"order": "parallel spins", "energy_meV_per_magnetic_atom": 0}]}, "ground_state": {"method": "r²SCAN+U", "program": "dft", "energy_above_hull_meV_per_atom": 1}, "notes_on_the_results": {"notes": ["By their coarse meshes of k-points, the list's energies can be several meV off.", "The crystal's relaxation began in space group P-3 with 30 atoms in the primitive cell, and didn't keep that symmetry.", "Spins are parallel out to 4.81 Å, and opposed in all of the Fe–Fe pairs at 4.83 Å and in all at 4.86 Å. The spins form alternating (011) layers, 4.1 Å apart.", "This is the lowest state found from 17 collinear starts. The list's distances and energies, per Fe, are from rougher runs with fewer k-points, on the structure relaxed from parallel spins. With the full k-points, and relaxed only where that promised a gain, this state lies 1.8 meV per Fe below parallel spins. Relaxing this order promised next to no gain, so its structure is the one to which the parallel start relaxed. The list leaves out further states, from −1.1 up.", "The electrons with a U may settle in several states, and this is the lowest that a search found in this cell. The orbitals with a U have less symmetry than the starting structure, and the atoms were free to follow. A run that starts from free atoms' orbitals, with high parallel spins, ends instead in a metal. That lies 57 meV per atom above the lowest state that a search of the orbitals finds, with both on a starting guess that a learned potential had relaxed and DFT hadn't."]}}